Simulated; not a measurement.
{"material": "amorphous Ga₂O₃ on SiGe", "family": "amorphous insulators on silicon, germanium and other cubic channels", "design": {"channel": "SiGe", "host": "Ga", "guest": null, "share": 0.3, "nitrogen": 0}, "what": "one periodic stack of amorphous Ga₂O₃ and SiGe(001), with two interfaces", "formula": "Ga58Ge44O103Si44", "method": "A stack is periodic, with two abrupt interfaces on SiGe(001), and has no native oxide, interlayer, hydrogen or fixed charge. The insulator has just enough extra anions to take the electrons of the faces' cut bonds. The channel is an unstrained, ordered cell of eight atoms, and not a random alloy. The insulator was melted and quenched between the faces by the learned potential PET-MAD, with every mass set to 25 u, under restraints that keep the channel whole, its back bonds free of anions, the anions apart and the film unpolarised. Then r²SCAN relaxed it for up to about eight steps at one k-point, with the channel's inner planes held, and lined up the two sides by the potentials at their atoms. The insulator's edges are medians over 6 cells of the glass alone, which PET-MAD quenched and r²SCAN relaxed. They are from PBE0 with 1/ε∞ of exact exchange, in one snapshot of PET-MAD's zero-point and 300 K vibrations. The channel's edges are HSE06's at r²SCAN's lattice, with the valence edge raised as spin–orbit coupling raises r²SCAN's. The code is our DFT code, but for the channel's lattice and spin–orbit shift and the glass's ε∞, which are VASP's.", "check_against_measurements": {"summary": "This method failed its check, against internal photoemission from one group on 12 channels and photoemission from seven groups on silicon. Between channels, a change in the insulator's conduction edge over the channel's valence edge was 0.68 eV off (root mean square), where 0.5 was allowed and predicting no change gives 0.70. A change of insulator was 0.69 eV off for electrons, against 0.64, and 0.87 for holes, against 0.92. Without silica, both were about twice as far off as predicting no change. Against internal photoemission, the conduction edges of insulators other than silica lay 0.5 eV too low on silicon, on average, and 0.5 eV too high on germanium. Barriers for holes were 0.7 eV too high on average, and Al₂O₃'s and HfO₂'s on silicon 0.9 to 2.3 eV too high. Nine of the alloy channels weren't compared, SiGe among them. The channel's gap, which the barrier for electrons subtracts, is unchecked, as are the density, the permittivity and the bonds.", "properties": {}}, "caveats": ["The potential feels no long-range field, and it sets where the ions near the interface end up, and so the interface's dipole. Melting eight pairs again in r²SCAN moved their mean barriers by up to 0.7 eV, and the standard errors leave that out.", "A stack has a gap if r²SCAN gives it over 0.3 eV at its one k-point. The others are averaged in, and the mean is unsound if they are the majority.", "By our own rule, a cell is partly crystallised if its cations' strongest Bragg peak is over half a perfect crystal's. Glassy ones have 0.15 to 0.4 of it, and some lie between.", "The hybrid's gaps of these glasses can miss those of real films by about 2 eV either way. Silica's is 9.9 eV against a measured 8.9 (Afanas'ev and Stesmans, 2000)."], "this_stack": {"electron_barrier_ev": null, "hole_barrier_ev": null, "r2scan_gap_at_one_k_point_ev": 0.051}, "mean_of_all_stacks": {"electron_barrier_ev": null, "hole_barrier_ev": null, "percent_with_a_gap": 20.0}, "partly_crystallised": false, "strongest_bragg_peak_of_the_cations": 0.244, "mean_atom_of_the_channel_faces": {"bonds_to_insulator_anions": 2.062, "bonds_to_insulator_cations": 0.0, "bonds_along_the_face": 0.0, "share_with_under_four_bonds": 0.0}, "largest_force_left_ev_angstrom": 0.22, "quench_ps": 15.3, "structure_from_learned_potential": {"lattice_angstrom": [[11.106, 0.0, 0.0], [0.0, 11.106, 0.0], [0.0, 0.0, 32.745]], "sites_fractional": [["Si", 0.982, 0.9664, 0.4273], ["Ge", 0.2737, 0.2679, 0.4171], ["Si", 0.065, 0.5212, 0.4297], ["Ge", 0.244, 0.7598, 0.4263], ["Si", 0.5481, 0.0032, 0.4255], ["Ge", 0.7414, 0.2245, 0.4251], ["Si", 0.4971, 0.441, 0.4411], ["Ge", 0.7788, 0.751, 0.4258], ["Si", 0.1341, 0.3853, 0.3782], ["Ge", 0.3958, 0.1124, 0.3839], ["Si", 0.1198, 0.877, 0.3808], ["Ge", 0.3969, 0.6255, 0.3875], ["Si", 0.6193, 0.3739, 0.3846], ["Ge", 0.8903, 0.1199, 0.3837], ["Si", 0.6385, 0.8681, 0.3803], ["Ge", 0.8978, 0.6085, 0.3866], ["Si", 0.0062, 0.2527, 0.3405], ["Ge", 0.2496, 0.0032, 0.3406], ["Si", 0.0023, 0.7453, 0.34], ["Ge", 0.2594, 0.5148, 0.3391], ["Si", 0.505, 0.2491, 0.3399], ["Ge", 0.7554, 0.0031, 0.3393], ["Si", 0.5061, 0.7514, 0.3401], ["Ge", 0.7497, 0.5, 0.3427], ["Si", 0.1223, 0.125, 0.2968], ["Ge", 0.3778, 0.375, 0.2968], ["Si", 0.1223, 0.625, 0.2968], ["Ge", 0.3778, 0.875, 0.2968], ["Si", 0.6223, 0.125, 0.2968], ["Ge", 0.8778, 0.375, 0.2968], ["Si", 0.6223, 0.625, 0.2968], ["Ge", 0.8778, 0.875, 0.2968], ["Si", 0.0027, 0.0, 0.2544], ["Ge", 0.2472, 0.25, 0.2544], ["Si", 0.0027, 0.5, 0.2544], ["Ge", 0.2472, 0.75, 0.2544], ["Si", 0.5027, 0.0, 0.2544], ["Ge", 0.7472, 0.25, 0.2544], ["Si", 0.5027, 0.5, 0.2544], ["Ge", 0.7472, 0.75, 0.2544], ["Si", 0.1223, 0.375, 0.212], ["Ge", 0.3778, 0.125, 0.212], ["Si", 0.1223, 0.875, 0.212], ["Ge", 0.3778, 0.625, 0.212], ["Si", 0.6223, 0.375, 0.212], ["Ge", 0.8778, 0.125, 0.212], ["Si", 0.6223, 0.875, 0.212], ["Ge", 0.8778, 0.625, 0.212], ["Si", 0.0027, 0.25, 0.1696], ["Ge", 0.2472, 0.0, 0.1696], ["Si", 0.0027, 0.75, 0.1696], ["Ge", 0.2472, 0.5, 0.1696], ["Si", 0.5027, 0.25, 0.1696], ["Ge", 0.7472, 0.0, 0.1696], ["Si", 0.5027, 0.75, 0.1696], ["Ge", 0.7472, 0.5, 0.1696], ["Si", 0.1223, 0.125, 0.1272], ["Ge", 0.3778, 0.375, 0.1272], ["Si", 0.1223, 0.625, 0.1272], ["Ge", 0.3778, 0.875, 0.1272], ["Si", 0.6223, 0.125, 0.1272], ["Ge", 0.8778, 0.375, 0.1272], ["Si", 0.6223, 0.625, 0.1272], ["Ge", 0.8778, 0.875, 0.1272], ["Si", 0.9991, 0.0069, 0.0866], ["Ge", 0.2487, 0.2487, 0.0846], ["Si", 0.9986, 0.5075, 0.0843], ["Ge", 0.2478, 0.7448, 0.0856], ["Si", 0.5076, 0.0007, 0.0824], ["Ge", 0.7483, 0.2444, 0.0822], ["Si", 0.4992, 0.5066, 0.0838], ["Ge", 0.7447, 0.747, 0.0823], ["Si", 0.1204, 0.3788, 0.0455], ["Ge", 0.3867, 0.1352, 0.0412], ["Si", 0.1197, 0.8781, 0.0499], ["Ge", 0.3761, 0.6323, 0.0388], ["Si", 0.6157, 0.3764, 0.0433], ["Ge", 0.8905, 0.124, 0.038], ["Si", 0.6187, 0.8662, 0.0374], ["Ge", 0.8814, 0.6331, 0.0376], ["Si", 0.992, 0.2836, 0.9992], ["Ge", 0.2551, 0.9912, 0.009], ["Si", 0.0076, 0.7765, 0.0007], ["Ge", 0.2542, 0.4839, 0.9992], ["Si", 0.4771, 0.2856, 0.9973], ["Ge", 0.7801, 0.9672, 0.999], ["Si", 0.4592, 0.7818, 0.9932], ["Ge", 0.7605, 0.4776, 0.9999], ["O", 0.1987, 0.808, 0.7446], ["O", 0.0141, 0.8775, 0.6639], ["O", 0.5335, 0.2646, 0.5522], ["Ga", 0.8396, 0.9918, 0.5808], ["O", 0.8336, 0.2472, 0.4683], ["O", 0.5223, 0.5559, 0.8968], ["O", 0.3682, 0.8774, 0.5529], ["Ga", 0.3216, 0.4976, 0.557], ["O", 0.2746, 0.298, 0.686], ["Ga", 0.0625, 0.8738, 0.7726], ["O", 0.1653, 0.499, 0.5821], ["O", 0.3231, 0.6385, 0.5237], ["O", 0.0127, 0.1649, 0.6877], ["Ga", 0.2087, 0.5406, 0.6376], ["Ga", 0.7403, 0.7395, 0.6256], ["Ga", 0.679, 0.5934, 0.912], ["O", 0.6472, 0.8695, 0.6968], ["O", 0.3658, 0.3735, 0.9854], ["Ga", 0.4379, 0.2878, 0.6976], ["O", 0.8526, 0.8952, 0.5337], ["O", 0.7081, 0.7848, 0.8134], ["Ga", 0.8171, 0.0643, 0.9092], ["O", 0.8009, 0.9071, 0.8858], ["Ga", 0.8761, 0.6977, 0.7155], ["Ga", 0.4849, 0.9367, 0.5157], ["Ga", 0.7837, 0.5091, 0.5767], ["O", 0.0515, 0.2141, 0.8249], ["Ga", 0.257, 0.5322, 0.8293], ["Ga", 0.5124, 0.7022, 0.8161], ["O", 0.7808, 0.5813, 0.8657], ["O", 0.5714, 0.3529, 0.4721], ["O", 0.1087, 0.7182, 0.9726], ["O", 0.4764, 0.7191, 0.9501], ["O", 0.8666, 0.2487, 0.7578], ["Ga", 0.3989, 0.9827, 0.5975], ["O", 0.7494, 0.9095, 0.6195], ["O", 0.9147, 0.4588, 0.6046], ["Ga", 0.1247, 0.2641, 0.6663], ["Ga", 0.6706, 0.8324, 0.7555], ["Ga", 0.6327, 0.1483, 0.5726], ["O", 0.1887, 0.5062, 0.9474], ["O", 0.3295, 0.8901, 0.8161], ["Ga", 0.4903, 0.6463, 0.5092], ["Ga", 0.5221, 0.5294, 0.6298], ["O", 0.3314, 0.1622, 0.818], ["O", 0.9808, 0.1006, 0.9003], ["Ga", 0.7594, 0.6212, 0.8067], ["O", 0.1906, 0.2044, 0.4622], ["Ga", 0.1694, 0.0922, 0.5886], ["Ga", 0.1198, 0.3864, 0.9128], ["O", 0.2844, 0.3466, 0.5293], ["Ga", 0.0213, 0.4841, 0.7658], ["O", 0.6061, 0.3188, 0.8693], ["Ga", 0.664, 0.8919, 0.8535], ["O", 0.662, 0.1678, 0.628], ["Ga", 0.1384, 0.3264, 0.4983], ["O", 0.5592, 0.1746, 0.7013], ["O", 0.5675, 0.0342, 0.8483], ["O", 0.5292, 0.3987, 0.6687], ["Ga", 0.193, 0.1621, 0.848], ["O", 0.9679, 0.3909, 0.8858], ["O", 0.76, 0.4035, 0.5344], ["Ga", 0.0167, 0.1933, 0.7693], ["Ga", 0.9199, 0.49, 0.6635], ["O", 0.1423, 0.5314, 0.8714], ["Ga", 0.426, 0.0219, 0.8169], ["O", 0.6608, 0.4532, 0.6102], ["Ga", 0.2399, 0.4251, 0.7308], ["O", 0.069, 0.2702, 0.9574], ["Ga", 0.1286, 0.1174, 0.9255], ["Ga", 0.511, 0.8142, 0.6698], ["Ga", 0.4208, 0.7044, 0.8966], ["O", 0.2325, 0.9628, 0.6188], ["O", 0.0459, 0.0342, 0.7527], ["O", 0.8732, 0.8774, 0.4392], ["O", 0.3782, 0.407, 0.834], ["O", 0.1376, 0.644, 0.4415], ["O", 0.2505, 0.8554, 0.4759], ["O", 0.7378, 0.7082, 0.944], ["O", 0.5761, 0.7798, 0.5254], ["O", 0.1577, 0.032, 0.97], ["O", 0.3585, 0.3882, 0.4406], ["Ga", 0.9239, 0.2356, 0.8691], ["O", 0.1489, 0.0555, 0.5338], ["Ga", 0.6664, 0.0142, 0.6604], ["O", 0.1698, 0.7072, 0.6422], ["O", 0.8059, 0.0644, 0.6902], ["O", 0.058, 0.4435, 0.4711], ["O", 0.1856, 0.5242, 0.7788], ["O", 0.7694, 0.6742, 0.5727], ["O", 0.202, 0.2511, 0.8959], ["Ga", 0.4134, 0.2907, 0.7959], ["O", 0.3737, 0.8004, 0.6981], ["O", 0.7456, 0.6743, 0.7493], ["O", 0.5061, 0.9137, 0.4612], ["Ga", 0.2221, 0.0396, 0.4831], ["O", 0.0025, 0.9933, 0.5883], ["O", 0.8398, 0.6507, 0.6607], ["O", 0.4287, 0.0179, 0.7588], ["O", 0.9318, 0.8393, 0.7377], ["O", 0.5046, 0.5153, 0.5454], ["O", 0.9098, 0.8613, 0.9736], ["O", 0.0142, 0.3021, 0.537], ["O", 0.2546, 0.5565, 0.6952], ["Ga", 0.3621, 0.8602, 0.7546], ["O", 0.5634, 0.2178, 0.7902], ["Ga", 0.6513, 0.1825, 0.8366], ["O", 0.339, 0.1394, 0.5864], ["O", 0.2561, 0.7623, 0.8984], ["Ga", 0.1408, 0.6582, 0.9205], ["Ga", 0.9633, 0.987, 0.7007], ["Ga", 0.0239, 0.9349, 0.5301], ["Ga", 0.0537, 0.3776, 0.5876], ["Ga", 0.745, 0.7686, 0.5231], ["O", 0.0797, 0.4275, 0.6556], ["O", 0.8034, 0.1386, 0.8464], ["Ga", 0.1039, 0.8546, 0.6179], ["O", 0.7942, 0.1433, 0.5566], ["O", 0.0752, 0.8328, 0.8252], ["O", 0.049, 0.9894, 0.4718], ["O", 0.2059, 0.023, 0.8787], ["O", 0.3641, 0.89, 0.9882], ["Ga", 0.5956, 0.3936, 0.5239], ["O", 0.3801, 0.0836, 0.4992], ["O", 0.5341, 0.7906, 0.8658], ["Ga", 0.5295, 0.46, 0.8515], ["O", 0.1129, 0.2344, 0.6105], ["O", 0.9663, 0.5552, 0.7175], ["O", 0.5481, 0.2414, 0.9576], ["O", 0.3911, 0.3636, 0.7472], ["Ga", 0.8587, 0.2192, 0.7039], ["O", 0.5788, 0.6876, 0.6391], ["O", 0.1052, 0.8043, 0.5562], ["O", 0.5984, 0.5549, 0.8108], ["O", 0.5531, 0.012, 0.5609], ["O", 0.7001, 0.4608, 0.9476], ["Ga", 0.86, 0.7853, 0.9202], ["O", 0.5053, 0.7777, 0.7672], ["O", 0.725, 0.018, 0.9532], ["Ga", 0.6675, 0.3244, 0.6482], ["O", 0.7611, 0.6896, 0.4755], ["Ga", 0.2243, 0.7245, 0.6958], ["O", 0.5061, 0.5776, 0.4591], ["Ga", 0.2069, 0.8698, 0.8551], ["Ga", 0.9505, 0.5484, 0.8642], ["Ga", 0.5798, 0.0914, 0.7486], ["O", 0.686, 0.9913, 0.771], ["Ga", 0.6617, 0.3082, 0.9249], ["O", 0.9226, 0.5467, 0.8062], ["Ga", 0.2488, 0.785, 0.5295], ["O", 0.0942, 0.3397, 0.7462], ["O", 0.8785, 0.3712, 0.993], ["Ga", 0.8563, 0.2678, 0.5212], ["O", 0.6375, 0.1078, 0.4422], ["O", 0.8116, 0.3555, 0.675], ["Ga", 0.3806, 0.2068, 0.5371], ["O", 0.8002, 0.2305, 0.9176], ["O", 0.9819, 0.6818, 0.9006], ["O", 0.3665, 0.5236, 0.6132], ["O", 0.5043, 0.9583, 0.641], ["O", 0.3697, 0.6471, 0.8398]]}, "structure_after_r2scan": {"lattice_angstrom": [[11.106, 0.0, 0.0], [0.0, 11.106, 0.0], [0.0, 0.0, 32.745]], "sites_fractional": [["Si", 0.9797, 0.9675, 0.4252], ["Ge", 0.2706, 0.2703, 0.4168], ["Si", 0.059, 0.5201, 0.4273], ["Ge", 0.2408, 0.7571, 0.4249], ["Si", 0.5432, 0.005, 0.4239], ["Ge", 0.738, 0.2262, 0.4247], ["Si", 0.4934, 0.4451, 0.4393], ["Ge", 0.7737, 0.7557, 0.4248], ["Si", 0.1325, 0.384, 0.3775], ["Ge", 0.3913, 0.1148, 0.3844], ["Si", 0.1187, 0.8758, 0.3802], ["Ge", 0.3961, 0.6229, 0.3867], ["Si", 0.6195, 0.3738, 0.3846], ["Ge", 0.8889, 0.124, 0.3836], ["Si", 0.6333, 0.8674, 0.38], ["Ge", 0.8929, 0.6114, 0.387], ["Si", 0.0052, 0.2527, 0.3396], ["Ge", 0.2488, 0.0027, 0.3402], ["Si", 0.0007, 0.7443, 0.3397], ["Ge", 0.2582, 0.5139, 0.3386], ["Si", 0.5042, 0.2491, 0.3399], ["Ge", 0.7544, 0.0021, 0.3395], ["Si", 0.5025, 0.7505, 0.3394], ["Ge", 0.749, 0.4996, 0.3421], ["Si", 0.1223, 0.125, 0.2968], ["Ge", 0.3778, 0.375, 0.2968], ["Si", 0.1223, 0.625, 0.2968], ["Ge", 0.3778, 0.875, 0.2968], ["Si", 0.6223, 0.125, 0.2968], ["Ge", 0.8778, 0.375, 0.2968], ["Si", 0.6223, 0.625, 0.2968], ["Ge", 0.8778, 0.875, 0.2968], ["Si", 0.0027, 0.0, 0.2544], ["Ge", 0.2472, 0.25, 0.2544], ["Si", 0.0027, 0.5, 0.2544], ["Ge", 0.2472, 0.75, 0.2544], ["Si", 0.5027, 0.0, 0.2544], ["Ge", 0.7472, 0.25, 0.2544], ["Si", 0.5027, 0.5, 0.2544], ["Ge", 0.7472, 0.75, 0.2544], ["Si", 0.1223, 0.375, 0.212], ["Ge", 0.3778, 0.125, 0.212], ["Si", 0.1223, 0.875, 0.212], ["Ge", 0.3778, 0.625, 0.212], ["Si", 0.6223, 0.375, 0.212], ["Ge", 0.8778, 0.125, 0.212], ["Si", 0.6223, 0.875, 0.212], ["Ge", 0.8778, 0.625, 0.212], ["Si", 0.0027, 0.25, 0.1696], ["Ge", 0.2472, 0.0, 0.1696], ["Si", 0.0027, 0.75, 0.1696], ["Ge", 0.2472, 0.5, 0.1696], ["Si", 0.5027, 0.25, 0.1696], ["Ge", 0.7472, 0.0, 0.1696], ["Si", 0.5027, 0.75, 0.1696], ["Ge", 0.7472, 0.5, 0.1696], ["Si", 0.1223, 0.125, 0.1272], ["Ge", 0.3778, 0.375, 0.1272], ["Si", 0.1223, 0.625, 0.1272], ["Ge", 0.3778, 0.875, 0.1272], ["Si", 0.6223, 0.125, 0.1272], ["Ge", 0.8778, 0.375, 0.1272], ["Si", 0.6223, 0.625, 0.1272], ["Ge", 0.8778, 0.875, 0.1272], ["Si", 0.0012, 0.0045, 0.0876], ["Ge", 0.2456, 0.2505, 0.085], ["Si", 0.9961, 0.5071, 0.0843], ["Ge", 0.2463, 0.745, 0.0855], ["Si", 0.503, 0.0021, 0.0822], ["Ge", 0.7466, 0.2456, 0.0827], ["Si", 0.4975, 0.5065, 0.0832], ["Ge", 0.7425, 0.7457, 0.0821], ["Si", 0.1138, 0.3769, 0.0451], ["Ge", 0.3741, 0.131, 0.0404], ["Si", 0.1145, 0.8738, 0.049], ["Ge", 0.3701, 0.63, 0.0374], ["Si", 0.6082, 0.3707, 0.0424], ["Ge", 0.8903, 0.1217, 0.0404], ["Si", 0.6113, 0.8635, 0.0378], ["Ge", 0.874, 0.6252, 0.0363], ["Si", 0.984, 0.279, 0.0], ["Ge", 0.2425, 0.9878, 0.0066], ["Si", 0.9992, 0.7706, 0.0008], ["Ge", 0.246, 0.48, 0.9987], ["Si", 0.465, 0.2802, 0.998], ["Ge", 0.778, 0.9647, 0.0044], ["Si", 0.4517, 0.783, 0.9932], ["Ge", 0.7524, 0.4651, 0.9977], ["O", 0.1902, 0.8108, 0.7442], ["O", 0.0081, 0.8808, 0.6632], ["O", 0.5256, 0.2672, 0.5505], ["Ga", 0.8313, 0.998, 0.5819], ["O", 0.8272, 0.246, 0.4691], ["O", 0.5043, 0.5599, 0.8956], ["O", 0.3583, 0.8824, 0.5515], ["Ga", 0.318, 0.5004, 0.5571], ["O", 0.2884, 0.2985, 0.6727], ["Ga", 0.0507, 0.8721, 0.7714], ["O", 0.1629, 0.4999, 0.5821], ["O", 0.3169, 0.6415, 0.5237], ["O", 0.0084, 0.1623, 0.6858], ["Ga", 0.2065, 0.5423, 0.6377], ["Ga", 0.733, 0.7492, 0.6257], ["Ga", 0.6641, 0.5812, 0.9116], ["O", 0.6345, 0.881, 0.6975], ["O", 0.3585, 0.3723, 0.9839], ["Ga", 0.4361, 0.2834, 0.6943], ["O", 0.8434, 0.9028, 0.534], ["O", 0.7021, 0.7829, 0.8144], ["Ga", 0.8092, 0.0561, 0.9138], ["O", 0.7856, 0.903, 0.89], ["Ga", 0.8652, 0.6948, 0.7158], ["Ga", 0.4759, 0.9407, 0.5146], ["Ga", 0.7775, 0.5175, 0.5755], ["O", 0.0631, 0.2167, 0.8191], ["Ga", 0.2343, 0.5275, 0.8278], ["Ga", 0.4905, 0.7023, 0.815], ["O", 0.7641, 0.5728, 0.8652], ["O", 0.5636, 0.3522, 0.4706], ["O", 0.0964, 0.7164, 0.9701], ["O", 0.4704, 0.7232, 0.9494], ["O", 0.9047, 0.3001, 0.7525], ["Ga", 0.3881, 0.9871, 0.5964], ["O", 0.7415, 0.9195, 0.6214], ["O", 0.9102, 0.4679, 0.603], ["Ga", 0.1275, 0.2703, 0.6701], ["Ga", 0.6619, 0.8324, 0.7562], ["Ga", 0.6238, 0.1516, 0.5717], ["O", 0.1754, 0.5002, 0.9466], ["O", 0.3202, 0.8928, 0.8158], ["Ga", 0.4837, 0.6488, 0.5095], ["Ga", 0.5177, 0.535, 0.6319], ["O", 0.3337, 0.1594, 0.8197], ["O", 0.9583, 0.1138, 0.8977], ["Ga", 0.7432, 0.6172, 0.8069], ["O", 0.1839, 0.2092, 0.4618], ["Ga", 0.1589, 0.0986, 0.5888], ["Ga", 0.1027, 0.38, 0.9135], ["O", 0.2773, 0.3513, 0.528], ["Ga", 0.9866, 0.456, 0.7621], ["O", 0.576, 0.3268, 0.8673], ["Ga", 0.6537, 0.8863, 0.8547], ["O", 0.6523, 0.1755, 0.6271], ["Ga", 0.1302, 0.3317, 0.4975], ["O", 0.5546, 0.1634, 0.7005], ["O", 0.5697, 0.0329, 0.847], ["O", 0.5313, 0.4019, 0.6698], ["Ga", 0.1946, 0.1608, 0.8478], ["O", 0.9526, 0.3787, 0.8844], ["O", 0.7519, 0.4091, 0.5339], ["Ga", 0.0369, 0.1958, 0.763], ["Ga", 0.9158, 0.4972, 0.6612], ["O", 0.1238, 0.5267, 0.8705], ["Ga", 0.4262, 0.0189, 0.8179], ["O", 0.6558, 0.4635, 0.6098], ["Ga", 0.2409, 0.4349, 0.7326], ["O", 0.0597, 0.2609, 0.9576], ["Ga", 0.1115, 0.115, 0.9242], ["Ga", 0.5029, 0.8231, 0.6692], ["Ga", 0.4085, 0.7073, 0.8976], ["O", 0.2237, 0.9666, 0.6178], ["O", 0.0354, 0.0333, 0.7513], ["O", 0.8666, 0.8841, 0.4367], ["O", 0.3587, 0.4067, 0.8294], ["O", 0.1344, 0.6411, 0.4394], ["O", 0.2446, 0.8538, 0.4744], ["O", 0.7243, 0.6949, 0.944], ["O", 0.5681, 0.7838, 0.5247], ["O", 0.1446, 0.0189, 0.9658], ["O", 0.3536, 0.3934, 0.4391], ["Ga", 0.9242, 0.2321, 0.8565], ["O", 0.1371, 0.0616, 0.5335], ["Ga", 0.6503, 0.0304, 0.6636], ["O", 0.1644, 0.7095, 0.6417], ["O", 0.7977, 0.0773, 0.6932], ["O", 0.0477, 0.445, 0.4695], ["O", 0.1544, 0.5002, 0.7788], ["O", 0.7614, 0.6828, 0.5725], ["O", 0.188, 0.2479, 0.8953], ["Ga", 0.4108, 0.287, 0.7947], ["O", 0.3654, 0.8081, 0.6975], ["O", 0.7331, 0.6751, 0.7489], ["O", 0.5016, 0.9184, 0.4606], ["Ga", 0.2113, 0.0442, 0.4829], ["O", 0.9944, 0.9964, 0.5882], ["O", 0.8326, 0.6572, 0.6601], ["O", 0.4245, 0.0196, 0.7597], ["O", 0.9223, 0.838, 0.7363], ["O", 0.497, 0.5159, 0.545], ["O", 0.8978, 0.8548, 0.9742], ["O", 0.0079, 0.3086, 0.5372], ["O", 0.2518, 0.5619, 0.6961], ["Ga", 0.3531, 0.866, 0.7541], ["O", 0.5606, 0.2174, 0.7907], ["Ga", 0.6551, 0.1907, 0.8399], ["O", 0.3286, 0.1427, 0.5842], ["O", 0.2427, 0.7576, 0.8972], ["Ga", 0.1263, 0.6516, 0.919], ["Ga", 0.9525, 0.9899, 0.6991], ["Ga", 0.0145, 0.9401, 0.5301], ["Ga", 0.0496, 0.3796, 0.5888], ["Ga", 0.7367, 0.7759, 0.5225], ["O", 0.0757, 0.4326, 0.6543], ["O", 0.8079, 0.1982, 0.8213], ["Ga", 0.0971, 0.8573, 0.6171], ["O", 0.7868, 0.1491, 0.5573], ["O", 0.0653, 0.8301, 0.8238], ["O", 0.0441, 0.9904, 0.4704], ["O", 0.1838, 0.0199, 0.8772], ["O", 0.3579, 0.8919, 0.9868], ["Ga", 0.588, 0.3961, 0.5221], ["O", 0.3696, 0.0864, 0.4981], ["O", 0.5148, 0.7927, 0.8638], ["Ga", 0.5044, 0.466, 0.8498], ["O", 0.1008, 0.2364, 0.6126], ["O", 0.9529, 0.5501, 0.7164], ["O", 0.5288, 0.2289, 0.9575], ["O", 0.385, 0.3539, 0.7446], ["Ga", 0.8623, 0.2305, 0.7021], ["O", 0.5728, 0.6946, 0.64], ["O", 0.0974, 0.8088, 0.5551], ["O", 0.5797, 0.5582, 0.8095], ["O", 0.5449, 0.0157, 0.5596], ["O", 0.688, 0.4428, 0.9443], ["Ga", 0.8479, 0.7744, 0.9224], ["O", 0.4949, 0.7805, 0.7668], ["O", 0.7315, 0.0391, 0.961], ["Ga", 0.6661, 0.3323, 0.6458], ["O", 0.7606, 0.6972, 0.4753], ["Ga", 0.2177, 0.7303, 0.6951], ["O", 0.5095, 0.5775, 0.4606], ["Ga", 0.1966, 0.8662, 0.8541], ["Ga", 0.9332, 0.5383, 0.8628], ["Ga", 0.5771, 0.0926, 0.7508], ["O", 0.6839, 0.9892, 0.7709], ["Ga", 0.6291, 0.2973, 0.9215], ["O", 0.9029, 0.5374, 0.8047], ["Ga", 0.2409, 0.7873, 0.528], ["O", 0.1219, 0.3176, 0.7326], ["O", 0.8677, 0.3581, 0.9872], ["Ga", 0.85, 0.2731, 0.5217], ["O", 0.6356, 0.1076, 0.44], ["O", 0.8095, 0.3605, 0.6724], ["Ga", 0.372, 0.2112, 0.5355], ["O", 0.7217, 0.1838, 0.8957], ["O", 0.9658, 0.6734, 0.8998], ["O", 0.364, 0.5326, 0.6136], ["O", 0.4936, 0.9651, 0.6399], ["O", 0.3484, 0.643, 0.8369]]}, "definitions": "The barrier for holes is the channel's valence edge less the insulator's, and that for electrons is the insulator's conduction edge less the channel's. By our own rule, the glass's valence edge passes over one filled level for every 20 anions, which in oxides usually puts it 0.2 to 0.7 eV under the highest, and with nitrogen can put it further. Its conduction edge passes over up to as many empty levels that are spread over fewer than ten atoms.", "notes_on_the_results": {"why_null": "Most of this design's stacks have no gap, so charge can cross their interfaces and pin the line-up. The mean barriers are left null, as are those of each stack with no gap."}, "run_times": ["r²SCAN and HSE06 on the channel's crystal in our DFT code (8 atoms): 40 s on 16 vCPUs (AMD EPYC).", "melt, quench and vibrations of the glass with PET-MAD, 6 runs (125 atoms): 2,142 to 2,286 s each on 4 vCPUs (AMD EPYC).", "r²SCAN relaxation of the glass in our DFT code, 6 runs (125 atoms): 135 to 645 s each on 16 vCPUs (AMD EPYC, Intel Xeon).", "levels of the glass in our DFT code, once with HSE06 and twice with dielectric-dependent PBE0, 6 runs (125 atoms): 434 to 827 s each on 16 vCPUs (AMD EPYC).", "melt and quench of the insulator on the channel with PET-MAD, 10 runs (249 atoms): 562 to 6,340 s each on 16 vCPUs (AMD EPYC, Intel Xeon).", "r²SCAN relaxation of the stack in our DFT code, 10 runs (249 atoms): 176 to 608 s each on 16 vCPUs (AMD EPYC, Intel Xeon)."]}